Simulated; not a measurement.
{"formula": "Sn3S4", "space_group": "C2/m", "property": "band gap", "method": {"name": "HSE06, without phonons or spin–orbit coupling, but for the values that name the coupling", "program": "dft"}, "notes": ["The change that spin–orbit coupling makes to the gap is from HSE06 made self-consistent with it.", "Coordinates of k are in the reciprocal axes of the conventional cell."], "structure": {"cell": {"a": 15.052, "b": 3.766, "c": 6.293, "beta": 108.37}, "sites": [["Sn", "2a", 0, 0, 0], ["Sn", "4i", 0.2588, 0, 0.2745], ["S", "4i", 0.1462, 0, 0.8425], ["S", "4i", 0.4189, 0, 0.7339]], "relaxed_in": "r²SCAN+rVV10", "starting_structure": "a calculated one from the Alexandria database"}, "values": {"band_gap_eV": 0.74, "gap_type": "direct", "valence_top_at": "zone-boundary point k = (1, 0, −0.5)", "conduction_bottom_at": "zone-boundary point k = (1, 0, −0.5)", "least_direct_gap_eV": 0.74, "band_gap_with_spin_orbit_eV": 0.74, "least_direct_gap_with_spin_orbit_eV": 0.74}, "ground_state": {"method": "r²SCAN+rVV10", "program": "dft", "energy_above_hull_meV_per_atom": 90, "band_gap_eV": 0.46, "band_gap_with_spin_orbit_eV": 0.46, "magnetic_order": "none"}, "notes_on_the_results": {"on_the_method": {"known_error": "In our tests on 27 semiconductors to which it gave under 1 eV, HSE06 missed the measured gap by 0.2 eV on average."}}, "run_times": {"this_property": ["HSE06 single point with band energies, 2 runs (7 atoms): 10 s (30 k-points, bands at 1 k-point) and 32 s (135 k-points, bands at 9 k-points) on 16 vCPUs.", "HSE06+SOC single point with band energies (7 atoms, 30 k-points, bands at 1 k-point): 42 s on 16 vCPUs (AMD EPYC).", "Together these used 22 vCPU-minutes."]}}